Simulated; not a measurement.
{"formula": "LiGeBO4", "space_group": "I-4", "property": "second-order optical susceptibility", "method": {"name": "r²SCAN perturbation theory to third order, for the electrons at low frequency with the ions held", "program": "The DFT code, with our own scripts for the figures over directions", "known_error": "In our tests on 17 crystals with gaps over 1.5 eV in r²SCAN, a main entry was typically 15% from the one measured with infrared light and at worst 3 times it, in NaNO₂, and small entries were far rougher."}, "notes": ["The response has local fields but no excitons, and keeps r²SCAN's own gap, which is about 5.5 eV on its k-mesh, though a mesh can miss the band edges.", "d is half of χ⁽²⁾, in Voigt's notation with x, y and z along a, b and c. Symmetry, and Kleinman's at low frequency, gives the entries that aren't listed, and all change sign in the inverted crystal.", "A powder's d is Kurtz and Perry's root mean square over orientations, which ignores phase matching. The largest d is a size, without its sign.", "Miller's ratio is the powder's d over the cube of the mean linear susceptibility.", "The remaining notes are on the crystal's structure and ground state.", "The gap in r²SCAN is typically 20 to 30% too narrow, by our tests."], "values": {"powder_d_pm_per_V": 1.57, "largest_d_with_pump_and_harmonic_polarised_alike_pm_per_V": 2.14, "light_polarised_for_that_d": "at θ = 55° from z and φ = −22° from x", "d_pm_per_V": {"d31": 1.35, "d14": -1.27}, "refractive_indices_for_light_polarised": {"across c": 1.691, "along c": 1.702}, "miller_ratio_pm_per_V": 0.239}, "measured": ["Measured: refractive index 1.6914 (at 589 nm, greatest principal value).", "Measured: refractive index 1.6857 (at 589 nm, middle principal value)."], "structure": {"cell": {"a": 4.496, "c": 6.909}, "sites": [["Li", "2a", 0, 0, 0], ["Ge", "2b", 0, 0, 0.5], ["B", "2c", 0, 0.5, 0.25], ["O", "8g", 0.1706, 0.287, 0.3679]], "relaxed_in": "r²SCAN", "starting_structure": "a measured one from the Crystallography Open Database"}, "ground_state": {"method": "r²SCAN", "program": "dft", "energy_above_hull_meV_per_atom": 0, "magnetic_order": "none"}, "run_times": {"this_property": ["r²SCAN DFPT Raman tensors and χ⁽²⁾ with their ground state (7 atoms, 4×4×4 k-mesh, further k-points of its own for the field's response): 12 s on 16 vCPUs (AMD EPYC)."]}}